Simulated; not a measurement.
{"formula": "YNi2P2", "space_group": "P4/nmm", "property": "orbital make-up of the electronic states", "method": {"name": "r²SCAN, with Löwdin's projections of the states", "program": "our DFT code", "known_error": "In our tests on 61 crystals, our DFT code and VASP agreed within 0.05 eV on a centre and 1 point on a share nine times in ten, but another choice of orbitals often changes a share by 10 to 60% of itself, and typically moves a centre by 0.1 eV, or by 0.3 for an early metal's d and 0.7 for a metal's p."}, "notes": ["Our DFT code projects the states on free atoms' orbitals, made orthogonal by Löwdin's method, and our own script averages over energy, so counts and shares are approximate.", "A shell's centre is the mean energy of the middle 80% of its filled states, over all its element's atoms, and its marks are the means around their 10% and 90% points. Its count includes its share of the bonds, so a formally empty shell has one too.", "Energies are from the Fermi level, and states are counted down to −12 eV, or −17 for Y 4d and P 3p. A shell may have gaps between its marks, so its centre is a mean and needn't be a level. Weight in a distant band can pull a mark far out, and the centre too.", "Densities of states are of both spins, and are converged to about 5%, except beside narrow peaks and in dips. Those at the Fermi level are averaged over about 0.1 eV, so beside a steep edge they take in its tail.", "The rest of the states lies in shells that aren't named, such as most elements' outer s, or in no orbital, as between the atoms. Most metals' empty p shells aren't projected on, so their neighbours' counts and shares take in part of that weight.", "The d shell of Y is wide enough to take in part of the neighbours' states, so its weight in the filled states and at the Fermi level can be too high."], "structure": {"origin_choice": 2, "cell": {"a": 3.969, "c": 9.002}, "sites": [["Y", "2c", 0.25, 0.25, 0.2519], ["Ni", "2a", 0.75, 0.25, 0], ["Ni", "2c", 0.25, 0.25, 0.6166], ["P", "2b", 0.75, 0.25, 0.5], ["P", "2c", 0.25, 0.25, 0.8694]], "relaxed_in": "r²SCAN", "starting_structure": "a calculated one from the Alexandria database"}, "values": {"filled_shells": {"Y 4d": {"electrons_per_atom": 2.3, "centre_eV": null, "lower_mark_eV": null, "upper_mark_eV": -0.7}, "Ni 3d": {"electrons_per_atom": 8.9, "centre_eV": -2.67, "lower_mark_eV": -4.9, "upper_mark_eV": -1.1}, "P 3p": {"electrons_per_atom": 3.7, "centre_eV": -4.9, "lower_mark_eV": -7.3, "upper_mark_eV": -1.5}}, "states_at_the_fermi_level_per_eV_per_atom": 0.3, "mean_states_per_eV_per_atom_in_ranges_from_the_fermi_level": {"−1.5 to 0 eV": 0.55, "−0.3 to 0 eV": 0.36, "0 to 0.3 eV": 0.32, "0 to 1.5 eV": 0.3}, "shares_at_the_fermi_level_percent": {"Ni 3d": 49, "P 3p": 26, "Y 4d": 17, "the rest": 8}, "states_at_the_fermi_level_per_eV_per_atom_of_its_element": {"Y 4d": 0.26, "Ni 3d": 0.37, "P 3p": 0.19}}, "ground_state": {"method": "r²SCAN", "program": "our DFT code", "energy_above_hull_meV_per_atom": 30, "magnetic_order": "none"}, "notes_on_the_results": {"notes": ["Part of Y 4d lies far down, among the s bands, which pull its lower mark down to −10.4 eV, and can pull its centre too, which comes out at −3.67 eV, so neither is given as a value.", "Within 1.5 eV of the Fermi level the density of states, per eV and atom and averaged over about 0.1 eV, is highest (0.91) at −0.70 eV. It stays above half of that from −1.03 to −0.33 eV. Within 1.5 eV of the Fermi level it is lowest (0.19) at +1.15 eV.", "The remaining notes are on the crystal's structure and ground state.", "The crystal lies 30 meV per atom above another structure of this formula, a measured one (COD 1538586) in space group I4/mmm."]}, "run_times": {"this_property": ["Our DFT code, r²SCAN single point with density of states (10 atoms, 324 k-points, 2,312-point k-mesh for the density of states): 13 s on 16 vCPUs (AMD EPYC)."]}}